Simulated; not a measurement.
{"formula": "Zr3Cr2Ga6", "space_group": "Pmmn", "property": "Bader charges", "method": {"name": "r²SCAN, with Bader's analysis of the density", "program": "our DFT code", "known_error": "In our tests on over 100 crystals, our DFT code's and VASP's mean charges of an element differed by 0.01 e in the median, and by about 0.3 e at most, in perchlorates, where our DFT code's match a calculation with all the electrons."}, "notes": ["Sites are numbered by element in the order of the structure's list, and are given only where an element's atoms differ by 0.05 e or more.", "A Bader charge is not an oxidation state: in a salt it's usually smaller, and in an alloy it also counts how the atoms share the space.", "Our own script averages the atoms' charges, and gives any maximum of the density on a bond between two like atoms of a non-metal or metalloid to those atoms.", "Electrons between the atoms, as in an electride, count as an atom's unless the density has a maximum there.", "The remaining notes are on the crystal's structure and ground state.", "r²SCAN puts the magnetic metals Cr, Fe and Co too low in energy beside many of their compounds, so one that has been made can seem unstable, most of all where that element is among its competing phases.", "r²SCAN can give a metal moments that are too large, or that the real one lacks, and can choose the wrong order."], "values": {"mean_charges_e": {"Zr": 1.33, "Cr": 0.32, "Ga": -0.77}, "charges_of_unlike_sites_e": {"Ga1": -0.54, "Ga2": -0.89, "Ga3": -0.8, "Ga4": -0.8}, "mean_basin_volumes_Å3": {"Zr": 15.4, "Cr": 13.8, "Ga": 19.1}}, "structure": {"origin_choice": 2, "cell": {"a": 5.439, "b": 8.832, "c": 7.841}, "sites": [["Zr", "2a", 0.25, 0.25, 0.2369], ["Zr", "4e", 0.25, 0.5313, 0.6397], ["Cr", "4c", 0, 0, 0], ["Ga", "2a", 0.25, 0.25, 0.8739], ["Ga", "2b", 0.25, 0.75, 0.9165], ["Ga", "4e", 0.25, 0.5588, 0.2716], ["Ga", "4f", 0.0086, 0.25, 0.5538]], "relaxed_in": "r²SCAN", "starting_structure": "a calculated one from the Materials Project"}, "ground_state": {"method": "r²SCAN", "program": "our DFT code", "energy_above_hull_meV_per_atom": 27, "magnetic_order": "antiferromagnetic"}, "run_times": {"this_property": ["Our DFT code, r²SCAN single point with Bader charges (22 atoms, 240 k-points, spin-polarised): 1.9 min on 16 vCPUs (AMD EPYC)."]}}